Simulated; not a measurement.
{"formula": "CaCuGa6", "space_group": "P4/mmm", "property": "relaxed structure and formation energy", "method": {"name": "r²SCAN", "program": "dft", "known_error": "On alloys and other crystals with few anions or none in our tests, it missed measured formation enthalpies by 0.05 eV per atom and volumes by 1.5% on average. Its competing phases and elements may have used one too. Put on one zero, their energies agreed within 0.13 meV per atom in nine of ten, but about one magnetic run in fifty ended in another state."}, "notes": ["A learned potential took the relaxation's first steps, and DFT finished it. No distortion of lower symmetry was looked for, except any that an order of spins or orbitals brings, so the crystal may be unstable against one.", "The hull is built from a list of measured and predicted phases of these elements, in the same method. Most of those were relaxed by a learned potential and then loosely by DFT, which in a few left the potential's cell as it was.", "In our tests the cohesive energies of 22 transition metals missed by 0.4 eV per atom on average, and a compound carries its elements' errors in proportion.", "The states at the Fermi level are averaged over about 0.1 eV.", "A label such as Ga1 counts that element's sites, in the structure's order.", "The formation energy is relative to fcc Ca, fcc Cu and α-Ga.", "Our list of phases has no other structure of this formula, so none was compared."], "structure": {"cell": {"a": 4.323, "c": 7.815}, "sites": [["Ca", "1a", 0, 0, 0], ["Cu", "1b", 0, 0, 0.5], ["Ga", "2h", 0.5, 0.5, 0.1546], ["Ga", "4i", 0, 0.5, 0.3321]], "relaxed_in": "r²SCAN", "before_relaxation": {"source": "a calculated one from the Alexandria database", "space_group": "P4/mmm", "cell": {"a": 4.394, "c": 7.927}, "sites": [["Ca", "1a", 0, 0, 0], ["Cu", "1b", 0, 0, 0.5], ["Ga", "2h", 0.5, 0.5, 0.1541], ["Ga", "4i", 0, 0.5, 0.332]]}}, "values": {"formation_energy_eV_per_atom": -0.308, "energy_above_hull_meV_per_atom": 0, "cohesive_energy_eV_per_atom": 3.18, "band_gap_eV": 0.0, "states_at_fermi_level_per_eV_per_atom": 0.22, "unenhanced_sommerfeld_coefficient_mJ_per_K2_per_mol_of_atoms": 0.51, "density_g_per_cm3": 5.93, "volume_Å3_per_atom": 18.26, "magnetic_order": "none", "dimensions_of_bonding": 3, "is_polar": false, "nearest_neighbours_Å": {"Ga–Ga": 2.42, "Cu–Ga": 2.53, "Ca–Ga": 3.29}, "neighbours": {"Ca": "16 Ga (8 at 3.29 and 8 at 3.38 Å)", "Cu": "8 Ga at 2.53 Å [cube]", "Ga1": "5 Ga (1 at 2.42 and 4 at 2.57 Å) and 4 Ca at 3.29 Å", "Ga2": "2 Cu at 2.53 Å, 7 Ga (2 at 2.57, 1 at 2.62 and 4 at 3.06 Å) and 2 Ca at 3.38 Å"}, "shortest_distances_of_other_pairs_Å": {"Ca–Cu": 3.91}, "lowest_mixture_of_other_formulas": [{"formula": "CaGa4", "space_group": "I4/mmm", "share_of_atoms": 0.625, "formation_energy_eV_per_atom": -0.422, "structure_is_from": "the Materials Project"}, {"formula": "CuGa2", "space_group": "Fm-3m", "share_of_atoms": 0.375, "formation_energy_eV_per_atom": -0.099, "structure_is_by_analogy": true}], "energy_above_that_mixture_meV_per_atom": -7}, "notes_on_the_results": {"notes": ["The CuGa₂ in the mixture lies 21 meV per atom below a measured form, which is in space group P4/mmm (COD 1524302).", "The relaxed crystal is itself among the listed phases, one from Alexandria.", "No moments survive from a start with parallel spins."]}, "run_times": {"relaxation_and_ground_state": ["The learned potential PET-MAD, first guess at the structure, which DFT may not use (8 atoms): 20 s on 4 vCPUs (AMD EPYC).", "r²SCAN single point, 4 runs (8 atoms): from 8 s (64 k-points, spin-polarised) to 13 s (216 k-points, spin-polarised, light settings) on 4 vCPUs (AMD EPYC), summing to 39 s.", "r²SCAN relaxation (8 atoms, 294 k-points, 5 steps): 16 s on 4 vCPUs (AMD EPYC).", "r²SCAN relaxation (8 atoms, 576 k-points, 5 steps): 15 s on 16 vCPUs (AMD EPYC).", "r²SCAN single point with band energies (8 atoms, 294 k-points, bands at 160 k-points): 21 s on 4 vCPUs (AMD EPYC).", "Together these used 10 vCPU-minutes."]}}